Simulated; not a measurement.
{"formula": "Ba2TiS4", "space_group": "P2_1/m", "property": "point defect", "of": {"defect": "Al on Ti's site"}, "method": {"name": "HSE06 supercell at one k-point, with the atoms held where r²SCAN+rVV10 left them after a search in PBEsol, and corrected for its size", "program": "VASP 6.6.1, with our DFT code for the band gap and the permittivities, and pydefect 0.10.1 for the correction", "known_error": "Only two deep acceptors' levels were checked, which were 0.06 and 0.13 eV deeper than measured; it binds localised holes less deeply than our study in r²SCAN, by up to 2 eV in the widest gaps."}, "notes": ["Charges from +1 to −1 were calculated, in a supercell of 56 atoms whose images lie 11.5 Å apart. There, at one mean-value k-point, away from Γ, VASP relaxed nine defect structures with PBEsol, and then, with r²SCAN+rVV10, the best at each charge that the defect held. A relaxation stops, often at its first step in the second functional, once it is predicted to gain under 4 meV more in the first or 8 meV in the second, and that gain is counted. One that runs out of steps may have up to 50 meV left. The size correction (after Kumagai and Oba) uses a static permittivity of 9.8 to 15.8 by axis.", "This Al has no valence electron left to give once the defect's charge is −1, so at +1 the further holes are on the host's atoms. Only the nearest neighbours are listed, so longer bonds may be left out.", "The remaining notes are on the crystal's structure and ground state.", "The gap in r²SCAN+rVV10 is typically 20 to 30% too narrow, by our tests."], "caution": "Some of these results are doubtful; see the notes after them.", "values": {"host_band_gap_eV": 3.3, "stable_charges": [1, -1], "transition_levels": [{"charges": "+1/-1", "above_valence_band_eV": 0.93, "below_conduction_band_eV": 2.37}]}, "structure": {"cell": {"a": 6.809, "b": 6.763, "c": 8.972, "beta": 109.54}, "sites": [["Ba", "2e", 0.2054, 0.25, 0.0388], ["Ba", "2e", 0.299, 0.25, 0.5794], ["Ti", "2e", 0.791, 0.25, 0.2116], ["S", "2e", 0.5777, 0.25, 0.3582], ["S", "2e", 0.63, 0.25, 0.9462], ["S", "4f", -0.0097, 0.0059, 0.7241]], "relaxed_in": "r²SCAN+rVV10", "starting_structure": "a calculated one from the Alexandria database"}, "ground_state": {"method": "r²SCAN+rVV10", "program": "our DFT code", "energy_above_hull_meV_per_atom": 0, "magnetic_order": "none"}, "notes_on_the_results": {"notes": ["VASP then ran HSE06 on four of the defect's structures and on the perfect cell, with the atoms held. Those are the states that were stable in r²SCAN or might become so, and the hybrid hasn't tested any other charge. The valence-band top is the perfect cell's highest level, moved by r²SCAN's step from its k-point to the true top, and the gap of 3.3 eV is HSE06's by our DFT code.", "As the Fermi level rises through the gap, the defect's charge goes from +1 to −1. (+1/−1) lies 0.93 eV above the valence-band top and 2.37 eV below the conduction-band bottom. It takes more than one electron at once (negative U), and there the charge 0 lies 0.13 eV higher.", "Counting from the valence-band top, the study from r²SCAN+rVV10's energies, in the same gap, has (+1/0) unsettled at 0.54 eV; (0/−1) at 1.16 eV. That study's energy at a charge of 0 isn't plain r²SCAN's, whose self-interaction tends to spread a carrier. The trapped hole's energy is taken from its orbital, as calculated in the same structure without that carrier.", "At a charge of −1, it has 4 S at 2.23 to 2.27 Å, where Ti had 4 S at 2.23 to 2.26 Å. At a charge of +1, it has 4 S at 2.14 to 2.29 Å, where Ti had 4 S at 2.23 to 2.26 Å, and lies 0.4 Å off the site, and 2 S atoms have moved 0.7 Å off their sites, and two S have formed a bond of 2.17 Å.", "With self-interaction taken out, the study in r²SCAN traps a hole 1.16 eV from the valence-band top, at a charge of 0. Methods can differ by half an eV or more on such a carrier, even on one structure.", "HSE06 often makes so wide a gap too narrow, by a few tenths of an eV or, in the widest, by over 2 eV, so levels may lie further from one edge or both than is given, and one just inside the true gap may be missed.", "Another form of this crystal is 3 meV per atom lower, so this one may be unstable to a distortion that this supercell can't hold."]}, "run_times": {"this_property": ["Our DFT code, r²SCAN single point, 2 runs (14 atoms): 12 s (24 k-points) and 25 s (96 k-points) on 4 vCPUs (AMD EPYC).", "Our DFT code, r²SCAN single point with band energies, 3 runs (14 atoms, 24 k-points): from 9 s (bands at 50 k-points) to 17 s (bands at 86 k-points) on 16 vCPUs (AMD EPYC), summing to 36 s.", "Our DFT code, r²SCAN single point with band energies (14 atoms, 24 k-points, bands at 10 k-points): 15 s on 4 vCPUs (AMD EPYC).", "Our DFT code, HSE06 single point with band energies (14 atoms, 24 k-points, bands at 3 k-points): 2.7 min on 16 vCPUs (AMD EPYC).", "Our DFT code, r²SCAN single point with band energies (14 atoms, 72 k-points, bands at 4 k-points): 21 s on 4 vCPUs (Intel Xeon).", "Our DFT code, r²SCAN DFPT Γ-point phonons, permittivity and Born charges with their ground state (14 atoms, 40 k-points, further k-points of its own for the field's response): 42 s on 16 vCPUs (AMD EPYC).", "pydefect, finite-size charge corrections, 16 runs: 2 to 5 s each on 4 vCPUs, summing to 37 s.", "Its runs, timed or not, include those on the perfect crystal, and the semilocal search for the defect's structures."]}}